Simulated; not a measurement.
{"material": "amorphous Si₅₇C₃₁N₁₂ at 2.736 g/cm³", "family": "covalent amorphous films", "design": {"base": "Si", "second": "C", "second_percent": 31, "third": "N", "third_percent": 12, "fourth": null, "fourth_percent": 0, "packing": 105}, "nominal_atomic_percent": {"C": 31.0, "N": 12.0, "Si": 57.0}, "method": "One cell of this glass, which learned potentials quenched from the melt and DFT then relaxed. One cell's values scatter about the glass's. Springs hindered gas molecules from forming while it was hot, and where there is Si they also hinder any O from bonding to C or H. The density is an input. So fast a quench leaves far more dangling bonds than a real film has, and the composition may really crystallise or unmix. VASP then calculated the cells in r²SCAN+rVV10 at one k-point, without spin. A cell counts as relaxed if no force is over 0.15 eV/Å. A learned potential proposes how the ions follow a strain or a field, and directions in which it slides are pinned. That can leave one cell's modulus a fifth too high. The moduli are Voigt's averages, an upper bound. Neighbours are counted within 0.4 Å of the sum of their covalent radii but not across four-membered rings, and their means are over the atoms other than hydrogen. The mean bond length averages each kind of bond's median, and leaves out bonds to hydrogen. The formation energy is from the elements' crystals and molecules, whose runs had their own cutoff and k-meshes, with no correction. The electrons' responses are plain r²SCAN's. The spectrum is of independent electrons on a finer mesh, with the empty bands raised by HSE06's shift. The index is at 633 nm, from ε∞ in a finite field, with that spectrum's dispersion. A defect's absorption can pull a cell's index below √ε∞.", "check_against_measurements": {"summary": "Against measurements on deposited films, at their measured densities, this method's mean error, and its root-mean-square error in a change, were: Young's modulus 15% high and 31% (9 cases, and 4 with no value); index 31% high and 76% (10 cases, and 7 with no value); dielectric constant κ 4% low and 23% (13 cases, and 1 with no value). Over amorphous materials of all sorts, they were 1% high and 2% for 50 bond lengths, and 1% high and 13% for 53 coordination numbers. The index did no better than predicting no change. No formation energy or thermal conductivity was compared.", "properties": {"Young's modulus": {"bar": "missed, with an error in a change of 31%, against a bar of 22% and 143% for predicting no change", "least_change_taken_as_resolved": "37%"}, "dielectric constant κ": {"bar": "missed, with an error in a change of 23%, against a bar of 15% and 40% for predicting no change", "least_change_taken_as_resolved": "27%"}, "mean bond length": {"bar": "missed, with an error in a change of 2.7% among films, against a bar of 2% and 22% for predicting no change", "least_change_taken_as_resolved": "4%"}, "mean coordination number": {"bar": "missed, with an error in a change of 13% (15% among films), against a bar of 10% and 69% for predicting no change", "least_change_taken_as_resolved": "17%"}}, "failed": {"refractive index": "an error in a change of 76%, against a bar of 3.5% and 18% for predicting no change"}}, "atoms_in_the_cell": {"C": 31, "N": 12, "Si": 57}, "density_g_per_cm3": 2.736, "youngs_modulus_gpa": 226.436, "mean_coordination": 3.8, "mean_bond_length_angstrom": 1.951, "formation_energy_ev_per_atom": -0.054, "pressure_gpa": -3.557, "static_dielectric_constant": 13.099, "refractive_index": 3.117, "bulk_modulus_gpa": 124.957, "shear_modulus_gpa": 94.507, "electronic_dielectric_constant": 8.832, "hse06_gap_between_levels_at_gamma_ev": 0.746, "failures": [], "structure_from_the_learned_potential": {"cubic_cell_side_angstrom": 10.913, "positions_angstrom": {"C": [[7.37, 7.01, 4.261], [9.615, 2.536, 5.135], [9.925, 0.534, 7.153], [0.075, 9.305, 8.996], [10.365, 6.367, 8.412], [2.104, 6.89, 10.157], [6.527, 4.817, 2.114], [0.39, 3.425, 7.312], [8.1, 8.174, 9.674], [0.554, 1.532, 10.016], [2.41, 9.936, 10.794], [1.366, 4.883, 4.194], [8.574, 3.774, 7.847], [9.806, 5.616, 5.679], [7.266, 5.462, 9.895], [9.085, 3.671, 0.388], [0.973, 9.774, 4.929], [0.198, 2.031, 4.764], [9.463, 8.526, 6.229], [8.941, 9.546, 3.326], [3.151, 2.517, 8.759], [1.155, 4.263, 10.253], [5.422, 3.967, 7.746], [10.463, 7.4, 3.518], [7.178, 4.24, 5.164], [0.65, 0.236, 2.083], [7.32, 6.479, 7.198], [5.753, 7.458, 0.896], [8.687, 6.792, 1.419], [4.731, 6.116, 3.849], [9.019, 10.492, 0.272]], "N": [[0.607, 5.764, 1.544], [5.243, 3.49, 10.683], [3.534, 3.308, 3.374], [3.109, 1.75, 0.721], [2.999, 3.297, 6.008], [0.543, 3.073, 1.893], [10.835, 8.308, 0.472], [3.348, 5.479, 1.666], [9.146, 1.455, 2.531], [2.598, 5.297, 8.064], [1.605, 0.568, 7.318], [9.422, 4.535, 3.048]], "Si": [[5.597, 7.68, 4.637], [4.15, 2.186, 10.285], [5.578, 9.799, 3.613], [8.464, 6.965, 5.813], [1.262, 8.557, 10.314], [1.118, 5.695, 9.084], [8.566, 7.677, 3.059], [10.282, 8.932, 4.512], [0.074, 1.776, 2.882], [0.245, 4.57, 2.715], [3.053, 9.22, 1.506], [8.405, 4.977, 1.683], [7.103, 9.417, 8.56], [0.262, 0.221, 8.55], [3.589, 6.421, 9.052], [8.345, 6.595, 8.751], [0.435, 6.388, 4.813], [5.032, 6.136, 1.878], [8.307, 1.555, 4.161], [10.097, 4.887, 7.34], [1.672, 0.672, 0.44], [9.655, 2.393, 7.013], [1.374, 2.905, 8.995], [9.631, 10.66, 1.943], [5.648, 10.754, 10.263], [8.12, 2.225, 1.17], [5.53, 4.798, 9.499], [10.777, 8.089, 7.573], [1.995, 5.564, 0.548], [4.018, 2.502, 4.847], [5.961, 7.882, 7.011], [4.032, 2.097, 2.194], [8.571, 10.133, 6.765], [10.891, 3.147, 0.211], [7.861, 0.712, 10.428], [5.69, 1.975, 7.356], [3.177, 5.007, 3.389], [1.308, 3.457, 5.575], [7.003, 4.626, 6.972], [3.708, 8.259, 7.644], [9.624, 9.057, 10.324], [0.551, 0.443, 5.928], [7.339, 7.064, 0.135], [7.689, 10.341, 4.498], [3.546, 3.897, 7.555], [5.351, 9.184, 1.285], [3.831, 0.41, 3.816], [3.64, 10.03, 9.276], [6.377, 2.553, 5.062], [6.45, 5.369, 3.911], [8.18, 3.834, 9.688], [10.528, 7.138, 1.65], [5.965, 3.2, 1.396], [1.665, 8.202, 6.068], [3.283, 0.907, 7.821], [9.015, 4.264, 4.699], [1.819, 10.235, 3.264]]}}, "structure_relaxed_by_dft": {"cubic_cell_side_angstrom": 10.913, "positions_angstrom": {"C": [[7.389, 6.986, 4.26], [9.607, 2.512, 5.133], [9.919, 0.507, 7.155], [0.101, 9.294, 9.004], [10.386, 6.335, 8.427], [2.135, 6.906, 10.161], [6.538, 4.803, 2.132], [0.372, 3.411, 7.28], [8.158, 8.092, 9.672], [0.513, 1.538, 9.989], [2.447, 9.985, 10.804], [1.372, 4.862, 4.199], [8.568, 3.747, 7.856], [9.813, 5.601, 5.682], [7.267, 5.427, 9.905], [9.106, 3.681, 0.393], [0.999, 9.757, 4.954], [0.201, 2.01, 4.764], [9.481, 8.504, 6.235], [8.95, 9.531, 3.339], [3.078, 2.61, 8.685], [1.194, 4.252, 10.246], [5.406, 3.992, 7.729], [10.497, 7.394, 3.518], [7.176, 4.212, 5.17], [0.637, 0.229, 2.08], [7.341, 6.45, 7.208], [5.736, 7.387, 0.871], [8.702, 6.789, 1.42], [4.732, 6.102, 3.869], [8.992, 10.46, 0.263]], "N": [[0.623, 5.762, 1.546], [5.027, 3.713, 10.703], [3.505, 3.285, 3.339], [3.023, 1.842, 0.707], [3.01, 3.283, 5.961], [0.542, 3.063, 1.891], [10.865, 8.307, 0.484], [3.347, 5.512, 1.697], [9.13, 1.462, 2.564], [2.58, 5.361, 8.004], [1.602, 0.59, 7.347], [9.432, 4.538, 3.053]], "Si": [[5.628, 7.668, 4.633], [3.666, 2.769, 10.351], [5.642, 9.775, 3.597], [8.477, 6.944, 5.82], [1.286, 8.574, 10.322], [1.136, 5.705, 9.086], [8.589, 7.655, 3.065], [10.295, 8.913, 4.517], [0.052, 1.772, 2.89], [0.252, 4.558, 2.711], [3.175, 9.371, 1.507], [8.427, 4.977, 1.679], [7.151, 9.268, 8.551], [0.259, 0.207, 8.547], [3.586, 6.48, 8.995], [8.371, 6.512, 8.773], [0.433, 6.357, 4.81], [5.053, 6.098, 1.907], [8.276, 1.533, 4.199], [10.086, 4.863, 7.341], [1.612, 0.703, 0.418], [9.628, 2.374, 7.004], [1.295, 2.903, 8.916], [9.613, 10.658, 1.943], [5.828, 10.395, 10.164], [8.114, 2.257, 1.165], [5.503, 4.912, 9.442], [10.787, 8.062, 7.584], [2.015, 5.59, 0.556], [4.038, 2.499, 4.798], [5.981, 7.86, 7.002], [4.044, 2.117, 2.144], [8.567, 10.094, 6.794], [10.878, 3.169, 0.218], [7.749, 0.706, 10.577], [5.786, 1.936, 7.527], [3.172, 5.002, 3.403], [1.304, 3.435, 5.548], [7.012, 4.612, 6.974], [3.741, 8.353, 7.646], [9.638, 9.029, 10.327], [0.561, 0.442, 5.947], [7.354, 7.014, 0.13], [7.71, 10.321, 4.541], [3.537, 3.96, 7.492], [5.477, 9.126, 1.284], [3.879, 0.379, 3.721], [3.687, 10.167, 9.294], [6.366, 2.511, 5.155], [6.46, 5.338, 3.924], [8.072, 3.693, 9.726], [10.535, 7.13, 1.648], [5.951, 3.245, 1.309], [1.684, 8.181, 6.09], [3.315, 0.971, 7.789], [9.02, 4.246, 4.7], [1.789, 10.216, 3.268]]}}, "run_times": ["melt and quenches on learned NEPs in LAMMPS, and an anneal on PET-MAD-S 1.6, 6 runs (100 atoms): 3,554 to 6,326 s each on 4 vCPUs (AMD EPYC).", "r²SCAN+rVV10 relaxation in VASP, 6 runs (100 atoms): 201 to 1,273 s each on 16 vCPUs (AMD EPYC, Intel Xeon).", "r²SCAN response to a field in VASP, with no result: 95 s on 16 vCPUs (AMD EPYC).", "r²SCAN+rVV10 elastic constants in VASP, 6 runs (100 atoms): 539 to 1,084 s each on 16 vCPUs (AMD EPYC, Intel Xeon).", "HSE06 levels in VASP, 4 runs (100 atoms): 55 to 92 s each on 16 vCPUs (AMD EPYC, Intel Xeon).", "r²SCAN optical spectrum in VASP, 4 runs (100 atoms): 323 to 601 s each on 16 vCPUs (AMD EPYC).", "r²SCAN response to a field in VASP, 3 runs (100 atoms): 1,208 to 1,688 s each on 16 vCPUs (AMD EPYC).", "r²SCAN+rVV10 force constants in VASP, 3 runs (100 atoms): 377 to 664 s each on 16 vCPUs (AMD EPYC, Intel Xeon)."]}